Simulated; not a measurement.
{"series": "Wet etching of Ge(OH)₂–Ge on an edge of a ten-atom cage cut from germanium and capped with H, as on a (100) face, with 3 further water molecules", "what_changes": "the etchant", "about": "These values are gathered from the members' own records, and the series may have further members that aren't given here. A pair of members is compared in the methods that have both. The methods disagree on it if two put it in opposite orders, each by more than any stated margin, and it's otherwise too close to tell if one is within that margin. Signs are counted likewise. A percentage is null where the mean size is within the margin. Agreement between methods doesn't show that they're right.", "quantities": [{"quantity": "the free-energy barrier at 25 °C, in kJ/mol, as the largest rise from the separate reactants, their complex or an intermediate", "methods_and_checks": ["Each cluster is a free molecule, whose name gives the bond that breaks after a dash, or as atoms 1 and 2 of its SMILES, and one step's rate isn't a film's etch rate. The functionals' values are def2-TZVPD single points by PySCF 2.15.1, in SMD water unless another continuum is named, on B3LYP-D4's structures, which a learned potential proposed, and with B3LYP-D4's vibrations. Any CCSD(T) is Psi4 1.11's DLPNO, with MP2's correction to the basis limit and ωB97M-V's solvation. The separate reactants are the cluster alone, and the etchant with its waters, each at 1 mol/L but for water, which is pure. Every method's barrier is along the path whose top is the lowest found by ωB97M-V, though it may start from a minimum beside that path, and every method's highest free energy is on that same path, which needn't be the lowest by the other methods. These calculations missed their check against measurements. ωB97M-V's barriers are 13 kJ/mol (17%) off on average for molecules in water, and order 49 of 53 clearly different pairs rightly, but its differences are about as far off as the measured ones are large. Against films' etch rates it's 27 kJ/mol (30%) off for Si, Ge and their compounds, and 44 (54%) too low for metals' oxides. It orders only 24 of 35 clear pairs of films rightly, and wrongly makes nitride faster than silica in dilute HF, and Ge slower than Si in H₂O₂.", {"for": ["OH⁻"], "about": "Water's own path also runs in such a bath, so a barrier above water's doesn't mean that this etchant slows the step."}, {"for": ["H₂O₂, as an oxidant", "HO₂⁻, as an oxidant", "peracetic acid, as an oxidant"], "about": "In our oxidations by peroxides, ωB97M-V is on average 14 kJ/mol (about 12% of the barrier) above CCSD(T) at 100 highest saddles whose O–O is over 1.7 Å, by up to 49, but on average level with it at 292 shorter ones. So a barrier with a long O–O is probably too high, and its choice between two mechanisms with unlike O–O lengths is unreliable."}, {"for": ["H₂O₂, as an oxidant", "HO₂⁻, as an oxidant", "peracetic acid, as an oxidant"], "about": "The products' complex is the lowest oxidised form that was found, which may lie further steps beyond the last saddle."}], "members": [{"member": "water", "note": "Direct. Its record lists a doubt.", "ωB97M-V": 129.7, "PBE0-D3(BJ)": 129.0, "r²SCAN-D4": 120.9, "LC-ωPBE-D3(BJ)": 153.7, "ωB97M-V in C-PCM": 130.4}, {"member": "OH⁻", "note": "Associative.", "ωB97M-V": 76.0, "PBE0-D3(BJ)": 74.1, "r²SCAN-D4": 60.7, "LC-ωPBE-D3(BJ)": 89.0, "ωB97M-V in C-PCM": 65.8}, {"member": "HF", "note": "Associative.", "ωB97M-V": 122.1, "PBE0-D3(BJ)": 120.9, "r²SCAN-D4": 112.2, "LC-ωPBE-D3(BJ)": 148.0, "ωB97M-V in C-PCM": 127.9}, {"member": "F⁻", "note": "Associative.", "ωB97M-V": 122.5, "PBE0-D3(BJ)": 117.9, "r²SCAN-D4": 99.2, "LC-ωPBE-D3(BJ)": 137.9, "ωB97M-V in C-PCM": 105.1}, {"member": "HF₂⁻", "note": "Associative.", "ωB97M-V": 124.9, "PBE0-D3(BJ)": 119.6, "r²SCAN-D4": 103.7, "LC-ωPBE-D3(BJ)": 142.5, "ωB97M-V in C-PCM": 116.7}, {"member": "H₂O₂, as an oxidant", "note": "Oxidation in one step.", "ωB97M-V": 131.0, "PBE0-D3(BJ)": 117.3, "r²SCAN-D4": 85.8, "LC-ωPBE-D3(BJ)": 150.1, "ωB97M-V in C-PCM": 127.7}, {"member": "HO₂⁻, as an oxidant", "note": "Oxidation in several steps.", "ωB97M-V": 80.8, "PBE0-D3(BJ)": 67.1, "r²SCAN-D4": 41.7, "LC-ωPBE-D3(BJ)": 109.4, "ωB97M-V in C-PCM": 69.4}, {"member": "peracetic acid, as an oxidant", "note": "Oxidation in several steps. Its record lists a doubt.", "ωB97M-V": 98.2, "PBE0-D3(BJ)": 82.2, "r²SCAN-D4": 59.0, "LC-ωPBE-D3(BJ)": 125.1, "ωB97M-V in C-PCM": 114.0}], "agreement": {"margin": 4.0, "all methods": {"on_each_member's_sign": {"agree": 8, "disagree": 0}, "on_each_pair's_order": {"agree": 16, "disagree": 5, "too_close_to_tell": 7}}, "PBE0-D3(BJ) against ωB97M-V": {"on_each_member's_sign": {"agree": 8, "disagree": 0}, "on_each_pair's_order": {"agree": 20, "disagree": 1, "too_close_to_tell": 7}, "mean_difference": -7.14, "mean_absolute_difference_as_percent_of_the_mean_size": 6.5, "mean_absolute_difference_in_changes_between_members_as_percent_of_their_mean_size": 29.0}, "r²SCAN-D4 against ωB97M-V": {"on_each_member's_sign": {"agree": 8, "disagree": 0}, "on_each_pair's_order": {"agree": 19, "disagree": 4, "too_close_to_tell": 5}, "mean_difference": -25.2, "mean_absolute_difference_as_percent_of_the_mean_size": 22.8, "mean_absolute_difference_in_changes_between_members_as_percent_of_their_mean_size": 66.9}, "LC-ωPBE-D3(BJ) against ωB97M-V": {"on_each_member's_sign": {"agree": 8, "disagree": 0}, "on_each_pair's_order": {"agree": 23, "disagree": 0, "too_close_to_tell": 5}, "mean_difference": 21.3, "mean_absolute_difference_as_percent_of_the_mean_size": 19.3, "mean_absolute_difference_in_changes_between_members_as_percent_of_their_mean_size": 27.7}, "ωB97M-V in C-PCM against ωB97M-V": {"on_each_member's_sign": {"agree": 8, "disagree": 0}, "on_each_pair's_order": {"agree": 19, "disagree": 1, "too_close_to_tell": 8}, "mean_difference": -3.52, "mean_absolute_difference_as_percent_of_the_mean_size": 8.2, "mean_absolute_difference_in_changes_between_members_as_percent_of_their_mean_size": 50.1}}}, {"quantity": "the path's highest free energy above the separate reactants at 25 °C, in kJ/mol", "methods_and_checks": ["Each cluster is a free molecule, whose name gives the bond that breaks after a dash, or as atoms 1 and 2 of its SMILES, and one step's rate isn't a film's etch rate. The functionals' values are def2-TZVPD single points by PySCF 2.15.1, in SMD water unless another continuum is named, on B3LYP-D4's structures, which a learned potential proposed, and with B3LYP-D4's vibrations. Any CCSD(T) is Psi4 1.11's DLPNO, with MP2's correction to the basis limit and ωB97M-V's solvation. The separate reactants are the cluster alone, and the etchant with its waters, each at 1 mol/L but for water, which is pure. Every method's barrier is along the path whose top is the lowest found by ωB97M-V, though it may start from a minimum beside that path, and every method's highest free energy is on that same path, which needn't be the lowest by the other methods. These calculations missed their check against measurements. ωB97M-V's barriers are 13 kJ/mol (17%) off on average for molecules in water, and order 49 of 53 clearly different pairs rightly, but its differences are about as far off as the measured ones are large. Against films' etch rates it's 27 kJ/mol (30%) off for Si, Ge and their compounds, and 44 (54%) too low for metals' oxides. It orders only 24 of 35 clear pairs of films rightly, and wrongly makes nitride faster than silica in dilute HF, and Ge slower than Si in H₂O₂.", {"for": ["OH⁻"], "about": "Water's own path also runs in such a bath, so a barrier above water's doesn't mean that this etchant slows the step."}, {"for": ["H₂O₂, as an oxidant", "HO₂⁻, as an oxidant", "peracetic acid, as an oxidant"], "about": "In our oxidations by peroxides, ωB97M-V is on average 14 kJ/mol (about 12% of the barrier) above CCSD(T) at 100 highest saddles whose O–O is over 1.7 Å, by up to 49, but on average level with it at 292 shorter ones. So a barrier with a long O–O is probably too high, and its choice between two mechanisms with unlike O–O lengths is unreliable."}, {"for": ["H₂O₂, as an oxidant", "HO₂⁻, as an oxidant", "peracetic acid, as an oxidant"], "about": "The products' complex is the lowest oxidised form that was found, which may lie further steps beyond the last saddle."}], "members": [{"member": "water", "ωB97M-V": 129.7, "PBE0-D3(BJ)": 129.0, "r²SCAN-D4": 120.9, "LC-ωPBE-D3(BJ)": 153.7, "ωB97M-V in C-PCM": 130.4}, {"member": "OH⁻", "ωB97M-V": 76.0, "PBE0-D3(BJ)": 74.1, "r²SCAN-D4": 58.5, "LC-ωPBE-D3(BJ)": 89.0, "ωB97M-V in C-PCM": 65.8}, {"member": "HF", "ωB97M-V": 122.1, "PBE0-D3(BJ)": 120.9, "r²SCAN-D4": 112.2, "LC-ωPBE-D3(BJ)": 148.0, "ωB97M-V in C-PCM": 127.9}, {"member": "F⁻", "ωB97M-V": 122.5, "PBE0-D3(BJ)": 117.9, "r²SCAN-D4": 99.2, "LC-ωPBE-D3(BJ)": 137.9, "ωB97M-V in C-PCM": 105.1}, {"member": "HF₂⁻", "ωB97M-V": 124.9, "PBE0-D3(BJ)": 119.6, "r²SCAN-D4": 103.7, "LC-ωPBE-D3(BJ)": 142.5, "ωB97M-V in C-PCM": 116.7}, {"member": "H₂O₂, as an oxidant", "ωB97M-V": 131.0, "PBE0-D3(BJ)": 117.3, "r²SCAN-D4": 85.8, "LC-ωPBE-D3(BJ)": 150.1, "ωB97M-V in C-PCM": 127.7}, {"member": "HO₂⁻, as an oxidant", "ωB97M-V": 80.8, "PBE0-D3(BJ)": 67.1, "r²SCAN-D4": 41.7, "LC-ωPBE-D3(BJ)": 109.4, "ωB97M-V in C-PCM": 69.4}, {"member": "peracetic acid, as an oxidant", "ωB97M-V": 98.2, "PBE0-D3(BJ)": 82.2, "r²SCAN-D4": 59.0, "LC-ωPBE-D3(BJ)": 125.1, "ωB97M-V in C-PCM": 114.0}], "agreement": {"margin": 4.0, "all methods": {"on_each_member's_sign": {"agree": 8, "disagree": 0}, "on_each_pair's_order": {"agree": 16, "disagree": 5, "too_close_to_tell": 7}}, "PBE0-D3(BJ) against ωB97M-V": {"on_each_member's_sign": {"agree": 8, "disagree": 0}, "on_each_pair's_order": {"agree": 20, "disagree": 1, "too_close_to_tell": 7}, "mean_difference": -7.14, "mean_absolute_difference_as_percent_of_the_mean_size": 6.5, "mean_absolute_difference_in_changes_between_members_as_percent_of_their_mean_size": 29.0}, "r²SCAN-D4 against ωB97M-V": {"on_each_member's_sign": {"agree": 8, "disagree": 0}, "on_each_pair's_order": {"agree": 19, "disagree": 4, "too_close_to_tell": 5}, "mean_difference": -25.5, "mean_absolute_difference_as_percent_of_the_mean_size": 23.1, "mean_absolute_difference_in_changes_between_members_as_percent_of_their_mean_size": 65.9}, "LC-ωPBE-D3(BJ) against ωB97M-V": {"on_each_member's_sign": {"agree": 8, "disagree": 0}, "on_each_pair's_order": {"agree": 23, "disagree": 0, "too_close_to_tell": 5}, "mean_difference": 21.3, "mean_absolute_difference_as_percent_of_the_mean_size": 19.3, "mean_absolute_difference_in_changes_between_members_as_percent_of_their_mean_size": 27.7}, "ωB97M-V in C-PCM against ωB97M-V": {"on_each_member's_sign": {"agree": 8, "disagree": 0}, "on_each_pair's_order": {"agree": 19, "disagree": 1, "too_close_to_tell": 8}, "mean_difference": -3.52, "mean_absolute_difference_as_percent_of_the_mean_size": 8.2, "mean_absolute_difference_in_changes_between_members_as_percent_of_their_mean_size": 50.1}}}, {"quantity": "the free energy of the whole reaction with the neutral reagent, between separate molecules with no explicit water at 25 °C, in kJ/mol", "methods_and_checks": ["Each cluster is a free molecule, whose name gives the bond that breaks after a dash, or as atoms 1 and 2 of its SMILES, and one step's rate isn't a film's etch rate. The functionals' values are def2-TZVPD single points by PySCF 2.15.1, in SMD water unless another continuum is named, on B3LYP-D4's structures, which a learned potential proposed, and with B3LYP-D4's vibrations. Any CCSD(T) is Psi4 1.11's DLPNO, with MP2's correction to the basis limit and ωB97M-V's solvation. The separate reactants are the cluster alone, and the etchant with its waters, each at 1 mol/L but for water, which is pure.", "Against eight measured equilibria, ωB97M-V's net reactions are 28 kJ/mol (109%) too favourable for the four in which HF replaces a borate's OH, and 6 (47%) off on average for the rest.", {"for": ["HF"], "about": "Against the NBS tables (Wagman et al., J. Phys. Chem. Ref. Data 11, Suppl. 2, 1982), ωB97M-V in SMD hydrates a lone HF 14 kJ/mol (43%) too weakly, and a water 4 kJ/mol (16%) too strongly, which by itself makes the side with HF too high."}], "members": [{"member": "water", "ωB97M-V": 18.5, "PBE0-D3(BJ)": 28.2, "r²SCAN-D4": 16.5, "LC-ωPBE-D3(BJ)": 24.4, "ωB97M-V in C-PCM": 23.8}, {"member": "HF", "ωB97M-V": -12.5, "PBE0-D3(BJ)": -0.1, "r²SCAN-D4": -14.6, "LC-ωPBE-D3(BJ)": -5.5, "ωB97M-V in C-PCM": -2.7}, {"member": "H₂O₂, as an oxidant", "ωB97M-V": -360.9, "PBE0-D3(BJ)": -345.5, "r²SCAN-D4": -358.6, "LC-ωPBE-D3(BJ)": -358.0, "ωB97M-V in C-PCM": -350.6}, {"member": "peracetic acid, as an oxidant", "ωB97M-V": -364.3, "PBE0-D3(BJ)": -346.5, "r²SCAN-D4": -352.4, "LC-ωPBE-D3(BJ)": -362.4, "ωB97M-V in C-PCM": -352.0}], "agreement": {"margin": 4.0, "all methods": {"on_each_member's_sign": {"agree": 3, "disagree": 0, "too_close_to_tell": 1}, "on_each_pair's_order": {"agree": 5, "disagree": 1}}, "PBE0-D3(BJ) against ωB97M-V": {"on_each_member's_sign": {"agree": 3, "disagree": 0, "too_close_to_tell": 1}, "on_each_pair's_order": {"agree": 5, "disagree": 0, "too_close_to_tell": 1}, "mean_difference": 13.8, "mean_absolute_difference_as_percent_of_the_mean_size": 7.3, "mean_absolute_difference_in_changes_between_members_as_percent_of_their_mean_size": 1.8}, "r²SCAN-D4 against ωB97M-V": {"on_each_member's_sign": {"agree": 4, "disagree": 0}, "on_each_pair's_order": {"agree": 5, "disagree": 0, "too_close_to_tell": 1}, "mean_difference": 2.52, "mean_absolute_difference_as_percent_of_the_mean_size": 2.4, "mean_absolute_difference_in_changes_between_members_as_percent_of_their_mean_size": 3.1}, "LC-ωPBE-D3(BJ) against ωB97M-V": {"on_each_member's_sign": {"agree": 4, "disagree": 0}, "on_each_pair's_order": {"agree": 5, "disagree": 0, "too_close_to_tell": 1}, "mean_difference": 4.43, "mean_absolute_difference_as_percent_of_the_mean_size": 2.3, "mean_absolute_difference_in_changes_between_members_as_percent_of_their_mean_size": 1.2}, "ωB97M-V in C-PCM against ωB97M-V": {"on_each_member's_sign": {"agree": 3, "disagree": 0, "too_close_to_tell": 1}, "on_each_pair's_order": {"agree": 5, "disagree": 0, "too_close_to_tell": 1}, "mean_difference": 9.42, "mean_absolute_difference_as_percent_of_the_mean_size": 5.0, "mean_absolute_difference_in_changes_between_members_as_percent_of_their_mean_size": 1.4}}}]}